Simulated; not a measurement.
{"formula": "NaZn4P3", "space_group": "R-3m", "property": "electric field gradients and quadrupole couplings", "method": {"name": "r²SCAN", "program": "dft", "known_error": "In our tests on 74 crystals, 83 quadrupole couplings of various elements lay typically 10% from the measured ones, and within 25% four times in five, though small ones can be far off."}, "notes": ["The gradients are for atoms at rest. Vzz is the tensor's principal value of largest size. A coupling is the size of eQVzz/h, for the isotope's tabulated quadrupole moment Q (Stone, IAEA, INDC(NDS)-0833, 2021). A site's number counts its element's sites in the structure's order."], "caution": "The crystal's structure or ground state is in some doubt; see the notes after the results.", "values": {"sites": {"Na": {"Vzz_1e21_V_per_m2": -0.24, "asymmetry": 0.0, "Vzz_axis": "along c", "isotope": "23Na", "quadrupole_coupling_size_MHz": 0.607, "highest_NQR_line_MHz": 0.304}, "Zn1": {"Vzz_1e21_V_per_m2": -4.18, "asymmetry": 0.0, "isotope": "67Zn", "quadrupole_coupling_size_MHz": 12.3, "highest_NQR_line_MHz": 3.7}, "Zn2": {"Vzz_1e21_V_per_m2": 11.8, "asymmetry": 0.0, "isotope": "67Zn", "quadrupole_coupling_size_MHz": 34.7, "highest_NQR_line_MHz": 10.4}, "P1": {"Vzz_1e21_V_per_m2": -2.57, "asymmetry": 0.0}, "P2": {"Vzz_1e21_V_per_m2": 1.04, "asymmetry": 0.0}}}, "structure": {"cell": {"a": 3.993, "c": 32.055}, "sites": [["Na", "3a", 0, 0, 0], ["Zn", "6c", 0, 0, 0.1986], ["Zn", "6c", 0, 0, 0.4062], ["P", "3b", 0, 0, 0.5], ["P", "6c", 0, 0, 0.2722]], "relaxed_in": "r²SCAN", "starting_structure": "a calculated one, made by putting other elements into a structure from the Materials Project or the Crystallography Open Database and relaxing it with the learned potential PET-OMat"}, "ground_state": {"method": "r²SCAN", "program": "dft", "energy_above_hull_meV_per_atom": 0, "magnetic_order": "none"}, "notes_on_the_results": {"notes": ["The remaining notes are on the crystal's structure and ground state.", "Learned potentials relaxed some other structures of this formula and put them higher, and DFT didn't calculate them, so one may still be lower.", "At its size, the gap in r²SCAN is typically 20 to 40% too narrow, by our tests, and can be under half the real one."]}, "run_times": {"this_property": ["r²SCAN single point with electric field gradients (8 atoms, 338 k-points): 5 s on 4 vCPUs (AMD EPYC)."]}}